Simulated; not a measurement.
{"formula": "Ca3SnO", "space_group": "Pm-3m", "property": "point defect", "of": {"defect": "Sn vacancy"}, "method": {"name": "r²SCAN supercell at one k-point, searched from several starting structures in PBEsol, corrected for its size, and set against HSE06's band edges", "program": "VASP 6.6.1, with our DFT code for the band edges and the permittivity, and pydefect 0.10.1 for the correction", "known_error": "Seven anion vacancies' levels were 0.6 eV from measured ones on average; formation energies were 0.5 eV off for Schottky and Frenkel pairs, nearly all in halides, and a like calculation of neutral oxygen vacancies was 0.8 eV off."}, "notes": ["O₂ is taken as no richer than at 1000 K and 1 bar, and all else is at 0 K.", "The values leave out spin–orbit coupling.", "The remaining notes are on the crystal's structure and ground state.", "With spin–orbit coupling a gap in r²SCAN is usually too narrow, so it needn't be nearer the real one than the gap without."], "caution": "Some of these results are doubtful; see the notes after them.", "structure": {"cell": {"a": 4.817}, "sites": [["Ca", "3c", 0, 0.5, 0.5], ["Sn", "1a", 0, 0, 0], ["O", "1b", 0.5, 0.5, 0.5]], "relaxed_in": "r²SCAN", "starting_structure": "a measured one from the Crystallography Open Database"}, "values": {"host_band_gap_eV": 0.37, "stable_charges": [2, 1, 0], "further_charges_may_be_stable": true, "transition_levels": [{"charges": "+2/+1", "above_valence_band_eV": 0.36, "below_conduction_band_eV": 0.01, "kind": "shallow donor"}, {"charges": "+1/0", "above_valence_band_eV": 0.37, "below_conduction_band_eV": 0.0, "kind": "shallow donor"}], "formation_energy_with_fermi_level_at_valence_band_top_eV": {"+3": 1.8, "+2": 1.12, "+1": 1.48, "0": 1.84}, "formation_energy_with_fermi_level_in_mid_gap_eV": 1.49, "growth_for_these_energies": {"favours_the_defect": "most", "chemical_potentials_from_elements_at_0_K_eV": {"Sn": -2.6}, "in_equilibrium_with": ["elemental Ca", "solid CaO from the Materials Project"]}, "opposite_growth": {"chemical_potentials_from_elements_at_0_K_eV": {"Sn": -0.4}, "in_equilibrium_with": ["solid CaO from the Materials Project", "solid CaSn from the Materials Project"], "adds_to_formation_energy_eV": 2.2}}, "ground_state": {"method": "r²SCAN", "program": "our DFT code", "energy_above_hull_meV_per_atom": 0, "magnetic_order": "none"}, "notes_on_the_results": {"notes": ["Charges from +4 to 0 were calculated, in a supercell of 50 atoms whose images lie 10.8 Å apart. There, at one mean-value k-point, away from Γ, VASP relaxed ten defect structures with PBEsol, and then, with r²SCAN, the best at each charge that the defect held. A relaxation stops, often at its first step in the second functional, once it is predicted to gain under 4 meV more in the first or 8 meV in the second, and that gain is counted. One that runs out of steps may have up to 50 meV left. The size correction (after Kumagai and Oba) uses a static permittivity of 26, from our DFT code's perturbation theory with r²SCAN. That functional gives this crystal a direct gap of only 0.14 eV, so the permittivity is a rough one, from a coarse k-mesh that avoids the points of high symmetry.", "Aligned by the mean electrostatic potential, HSE06's valence-band top lies 0.14 eV below r²SCAN's, and its conduction-band bottom 0.09 eV above r²SCAN's, whose gap is 0.14 eV with the supercell's settings. Unless it is said below, a deep level stays put while those edges move, so its depth changes by that edge's shift.", "The level (+2/+1) is shallow: no deeper state of its electron was found by a search that began in PBEsol, and a hydrogen-like model with a calculated band mass of 0.14 free-electron masses binds it by roughly 0.011 eV. The level (+1/0) is shallow: no deeper state of its electron was found by a search that began in PBEsol, and a hydrogen-like model with a calculated band mass of 0.14 free-electron masses binds it by under 0.01 eV.", "At a charge of +2, its 12 nearest Ca (at first 3.41 Å away) move about 0.1 Å outwards.", "No run was made at a negative charge, since the search stops where PBEsol shows no level of the defect's own for more electrons, so such a state isn't ruled out.", "With the Fermi level at the valence-band top, the formation energy is 3.19 eV at a charge of +4. By these runs that charge is never stable, and in a larger cell the defect may not keep it.", "With so narrow a gap in r²SCAN the bands are far from parabolic, so the band mass is rough, and so is a shallow level's depth.", "The remaining notes are on the crystal's structure and ground state.", "In r²SCAN, a gap as narrow as this crystal's is often half the real one, or less."]}, "run_times": {"this_property": ["Our DFT code, HSE06 single point (5 atoms, 128 k-points): 9 s on 16 vCPUs (AMD EPYC).", "Our DFT code, HSE06 single point with band energies, 4 runs (5 atoms, 128 k-points, bands at 2 k-points): 16 to 19 s each on 16 vCPUs (AMD EPYC), summing to 69 s.", "Our DFT code, r²SCAN single point with band energies (5 atoms, 256 k-points, bands at 4 k-points): 5 s on 4 vCPUs (AMD EPYC).", "Our DFT code, r²SCAN DFPT permittivity and Born charges with their ground state (5 atoms, 5×5×5 k-mesh): 31 s on 4 vCPUs (AMD EPYC).", "Our DFT code, r²SCAN DFPT Γ-point phonons with their ground state (5 atoms, 5×5×5 k-mesh): 1.7 min on 4 vCPUs (AMD EPYC).", "pydefect, finite-size charge corrections, 11 runs: 2 to 3 s each on 4 vCPUs (AMD EPYC), summing to 28 s.", "Its runs, timed or not, include those on the perfect crystal, and any on an element, but not those behind its hull of competing phases."]}}